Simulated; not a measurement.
{"formula": "CsNiCl3", "space_group": "P6_3/mmc", "property": "surface energy and band edges", "of": {"face": "(2 1 -3 0)", "termination": "Cl, with Cl at 0.36 Å, Cs at 1.03 Å and Cl at 1.44 Å beneath it as cut"}, "method": {"name": "r²SCAN+U+rVV10 (U = 2.4 eV on Ni) on a slab, with HSE06 for the band edges that are marked so", "program": "dft", "known_error": "Magnets with a gap are untested, and on ten faces of other crystals ionisation energies were on average 0.8 eV too low in r²SCAN and 0.4 eV off in HSE06, and up to 1.7 and 1.1 too low. No slab in those tests had a U."}, "notes": ["The slab was started in the crystal's magnetic order, and no other was tried at the face.", "The band edges are the crystal's own, and leave out the face's states in the gap.", "The moments are sizes, for each element's outermost atoms, however deep those lie. Each is within a sphere whose radius is about 0.4 of its atom's shortest bond, so a change in that bond at the face changes the value by that alone.", "The cut isn't flat, but goes round some atoms.", "The cut breaks 21.6 Cs–Cl (3.56 to 3.68 Å) bonds per nm², for the two new faces together.", "With a U, the d or f electrons at a face may have several states, and no other was sought.", "The slab is bare and stoichiometric. A learned potential (PET-OMat) chose its cut and starting positions, from which r²SCAN+U+rVV10 relaxed it, with its middle held. A reconstruction may have been missed.", "The remaining notes are on the crystal's structure and ground state.", "In our tests on five chlorides and bromides, the gap in r²SCAN with a U was up to 1.5 eV too narrow.", "r²SCAN+U+rVV10 can choose the wrong magnetic order, or give one to a crystal that really has none."], "values": {"surface_energy_J_per_m2": 0.3, "ionisation_energy_eV": 7.0, "electron_affinity_eV": 3.59, "ionisation_energy_hse06_eV": 7.53, "electron_affinity_hse06_eV": 3.06, "gap_at_face_eV": 2.6, "filled_surface_states_above_valence_top_eV": 0.67, "empty_surface_states_below_conduction_bottom_eV": 0.14, "tensile_surface_stress_averaged_over_directions_N_per_m": -0.1, "outer_atoms_move_out_from_slab_middle_A": {"Cl": -0.06}, "moment_within_spheres_of_topmost_atoms_μB": {"Ni": 1.67}, "their_moment_within_spheres_in_the_crystal_μB": {"Ni": 1.67}}, "structure": {"cell": {"a": 7.114, "c": 5.914}, "sites": [["Cs", "2c", "1/3", "2/3", 0.25], ["Ni", "2a", 0, 0, 0], ["Cl", "6h", 0.845, 0.69, 0.25]], "relaxed_in": "r²SCAN+U+rVV10 (U = 2.4 eV on Ni)", "starting_structure": "a measured one from the Crystallography Open Database", "slab": {"atoms": 100, "thickness_A": 23.3, "surface_cell": {"a": 5.91, "b": 18.82, "gamma": 90.0}}}, "ground_state": {"method": "r²SCAN+U+rVV10", "program": "dft", "energy_above_hull_meV_per_atom": 0, "magnetic_order": "antiferromagnetic"}, "run_times": {"this_property": ["The learned potential PET-OMat, first guess at the structure, which DFT may not use (20 atoms): 8 s on 4 vCPUs (AMD EPYC).", "The learned potential PET-OMat, screening and relaxations of candidate slabs, 4 runs: from 59 s (at most 96 atoms, 1 face) to 6.2 min (at most 200 atoms, 3 faces) on 16 vCPUs (AMD EPYC), summing to 13 min.", "r²SCAN+U+rVV10 relaxation in a fixed cell, 8 runs (spin-polarised, cell with vacuum): from 20 s (20 atoms, 9 k-points, 4 steps) to 3.6 min (100 atoms, 3 k-points, 5 steps) on 16 vCPUs (AMD EPYC), summing to 13 min.", "r²SCAN+U+rVV10 single point, 13 runs (spin-polarised): from 12 s (40 atoms, 3 k-points, cell with vacuum) to 2.7 min (100 atoms, 8 k-points, cell with vacuum) on 16 vCPUs (AMD EPYC), summing to 12 min.", "r²SCAN+U+rVV10 single point, 2 runs (20 atoms, spin-polarised): 22 s (6 k-points, cell with vacuum) and 23 s (24 k-points) on 4 vCPUs (AMD EPYC).", "r²SCAN+U+rVV10 single point with band energies, 4 runs (spin-polarised, cell with vacuum): from 76 s (40 atoms, 12 k-points, bands at 22 k-points) to 7.8 min (100 atoms, 8 k-points, bands at 13 k-points) on 16 vCPUs (AMD EPYC), summing to 18 min.", "r²SCAN+U+rVV10 single point with band energies (20 atoms, 18 k-points, bands at 1 k-point, spin-polarised): 20 s on 4 vCPUs (AMD EPYC).", "HSE06 single point with band energies (20 atoms, 18 k-points, bands at 3 k-points, spin-polarised): 75 s on 16 vCPUs (AMD EPYC).", "HSE06 single point, 4 runs (spin-polarised, cell with vacuum): from 83 s (20 atoms, 6 k-points) to 6.6 min (60 atoms, 3 k-points) on 16 vCPUs (AMD EPYC), summing to 13 min.", "Together these used 19 vCPU-hours.", "These runs were for 4 cuts of its faces together."]}}